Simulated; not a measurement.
{"formula": "MnZr2TaO8", "space_group": "C2/m", "property": "band gap", "method": {"name": "HSE06, without phonons or spin–orbit coupling, but for the values that name the coupling", "program": "dft", "known_error": "In our tests on 44 magnetic insulators of 3d metals, HSE06 missed the measured gap, mostly an edge of absorption, by 0.7 eV on average, and was usually too wide."}, "notes": ["The least direct gap is taken within one spin.", "HSE06's band edges were sought on its k-mesh, at points where the ground state's bands lie at or near their edges, and where its own levels pointed to a narrower gap. So a place that symmetry doesn't fix is usually taken from those bands, and is only rough.", "Excitations within a partly filled d shell can absorb light far below this gap.", "That is with the moments along c, and is only an estimate, since a magnet's band edges may be other states in the two methods.", "Coordinates of k are in the reciprocal axes of the conventional cell.", "The remaining notes are on the crystal's structure and ground state.", "r²SCAN+U can choose the wrong magnetic order, or give one to a crystal that really has none."], "caution": "The crystal's structure or ground state is in some doubt; see the notes after the results.", "structure": {"cell": {"a": 6.813, "b": 6.64, "c": 6.401, "beta": 92.61}, "sites": [["Mn", "2a", 0, 0, 0], ["Zr", "4i", 0.4939, 0, 0.2451], ["Ta", "2c", 0, 0, 0.5], ["O", "4g", 0, 0.2953, 0], ["O", "4h", 0, 0.2986, 0.5], ["O", "4i", 0.1769, 0, 0.252], ["O", "4i", 0.205, 0, 0.7226]], "relaxed_in": "r²SCAN+U (U = 1.7 eV on Mn)", "starting_structure": "a calculated one from the Alexandria database"}, "values": {"band_gap_eV": 2.69, "gap_type": "indirect", "valence_top_at": "near k = (0.01, 0.63, −0.48)", "conduction_bottom_at": "zone-boundary point k = (1, 0, 0)", "least_direct_gap_eV": 2.97, "least_direct_gap_at": "near k = (0.83, 0, 0.26)", "band_gap_with_spin_orbit_eV": 2.69, "sizes_of_the_largest_moments_within_atomic_spheres_μB": {"Mn": 3.4}}, "ground_state": {"method": "r²SCAN+U", "program": "dft", "energy_above_hull_meV_per_atom": 56, "band_gap_eV": 1.36, "band_gap_with_spin_orbit_eV": 1.36, "magnetic_order": "ferromagnetic", "kind_of_order_is_decided_in_this_method": false}, "notes_on_the_results": {"notes": ["Both edges belong to the majority spin.", "Spin–orbit coupling doesn't change the gap in r²SCAN+U on this structure, and so is taken not to change HSE06's.", "The remaining notes are on the crystal's structure and ground state.", "The magnetic order is undecided, since the lowest states are too close to rank with confidence."]}, "run_times": {"this_property": ["HSE06 single point with band energies (12 atoms, 75 k-points, bands at 9 k-points, spin-polarised): 53 s on 16 vCPUs (AMD EPYC)."]}}